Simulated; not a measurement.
{"step": "HfHCl2* → HfCl2* + H*", "face": "HfN(100)", "about": "Part of a network of reactions for the thermal atomic layer deposition of HfN on itself. The slab was cut from the crystal at rev-vdW-DF2's lattice (a = 4.529 Å), and is 6.9 Å thick, with its lowest 50% of atoms held and Hf and N outermost. In rev-vdW-DF2 it had the lowest surface energy of 6 endings with the film's own formula, of 6 low-index faces that aren't polar, each in its smallest cell. In rev-vdW-DF2's tests of this slab with Cl, CO and an adatom, a finer k-mesh than the energies' moved an energy of adsorption by up to 0.02 eV (1.1%), a wider cell (where the site was the same) by 0.01 eV (0.6%), and more held layers by 0.07 eV (3.0%), where the percentages are of those energies' mean size. Its low work function can bring the program's warning of density in the vacuum, but 7.5 Å more vacuum moved the energies of NH₃, NH₂ and Br by at most 0.001 eV (0.1% of their binding). Vibrations are taken on a rigid slab, so by the reduced mass the stretch of a bond to one of its N, other than H's, can be a quarter or more too low.", "method": "Plane-wave PAW DFT in our DFT code. rev-vdW-DF2 made the structures and vibrations, from starts that learned potentials proposed, and r²SCAN+rVV10, optB88-vdW and RPBE are single points on those structures. optB88-vdW is close kin to rev-vdW-DF2, so their agreement shows little, and RPBE has no dispersion, so it binds large fragments too weakly. A star marks what is adsorbed. Each fragment is alone in its cell on a clean face, where a film that grows is crowded and rough. Energies are electronic, with no zero-point energy unless they say so. The slab is Hf40N40, with its lowest 40 atoms held, in a cell of 1.03 nm² by 25 Å, with a dipole correction. Its k-mesh is 2×2 shifted for structures and 3×3 for energies, which are extrapolated from a Gaussian smearing of 0.2 eV. Each energy had a search for lower electronic states. rev-vdW-DF2's also tested for a magnet, and the other methods have spin only where it found one. Wavenumbers are with the slab held still, so by the reduced mass the stretch of a bond to one of its atoms is too low, by up to about half where that atom is much the lighter. Reactants and products are each at their lowest found, and apart, from runs that aren't among those timed here. Atoms count as bonded within 1.22 times the sum of their covalent radii plus 0.1 Å, and hollows of different stacking aren't told apart.", "search": "The learned potential PET-MAD began 18 scans and 40 guesses with the bonds half made, and refined the lowest, which it also tried at 24 other places. Another learned potential climbed from 32 copies of the lowest tops. DFT tried 1 of the lowest paths, and a lower one may exist. Moves between sites and conformers are taken to be faster than the step. One calculator jumped between all these structures, which is the likely cause of any warning on its trajectory's energy.", "known_errors": ["Against 15 barriers of small molecules on Ru, Rh, Ir and NiAl, derived from measurements (three are those of functionals that match molecular beams, one of them RPBE), the mean absolute error was 0.41 eV (46% of the mean size) in rev-vdW-DF2, 0.50 (55%) in r²SCAN+rVV10, 0.35 (39%) in optB88-vdW and 0.16 (18%) in RPBE. On average rev-vdW-DF2 put the 7 from the gas 0.56 eV (77%) too low, the 5 splittings on the surface 0.29 eV (31%) too low and the 3 recombinations 0.28 eV (22%) too high. In rev-vdW-DF2, 29 differences between them of over 0.2 eV (0.87 on average) were 58% off, and 86% had the right sign. So rev-vdW-DF2 missed our pass mark (0.2 eV and 25%, with differences under 50% off and 85% right in sign). RPBE met it. Trends between faces are barely tested. No measured case had a halogen, a precursor or a large ligand, or was on Mo or a silicide.", "In all 26 whole reactions that were checked against tabulated enthalpies (of metal halides, carbonyls and RuO₄), all four methods put the way from the gaseous precursor to the film too far uphill, by a mean 1.6 to 1.9 eV a molecule (47% to 57% of the mean size). Their spread doesn't show this error, and how it's shared among the steps is unknown.", "A random 162 steps were searched again on PET-MAD alone, about three times as hard and from another seed. In rev-vdW-DF2 its top was over 0.1 eV lower (about 14% of a typical barrier) in 24, and that much higher in 11. Only 10 of the lower ones were converged saddles that lead to the products, and those were at most 0.5 eV lower.", "As a test of the program alone, VASP made r²SCAN+rVV10 single points on the same structures for 1099 steps of smaller fragments without spin. Its barriers differed from our DFT code's by a mean 0.004 eV (0.6% of their mean size), and by at most 0.03."], "outcome": "The top is a saddle that was converged on DFT's forces, with a negative curvature along its mode. DFT relaxations from its two sides gave the structures before and after it. Those could stop at 0.05 eV/Å, so either may be a shelf and no true minimum.", "top_above_the_reactants_eV": {"rev-vdW-DF2": 0.78, "r²SCAN+rVV10": 0.77, "optB88-vdW": 0.74, "RPBE": 0.75, "range": "0.04 eV, 5% of their mean size (0.04 eV without RPBE)"}, "reaction_energy_eV": {"rev-vdW-DF2": 0.36, "r²SCAN+rVV10": 0.29, "optB88-vdW": 0.3, "RPBE": 0.25, "range": "0.11 eV, 37% of their mean size (0.07 eV without RPBE)", "signs": "agree"}, "rates": {"about": "By transition-state theory, at kT/h over the highest in free energy of the top and the two sides, with no tunnelling, diffusion or count of equivalent paths. Where two fragments meet, a constant is per site, and is to be multiplied by both coverages. The adsorbate's atoms vibrate harmonically on a rigid slab, with imaginary modes and those under 50 cm⁻¹ raised to that, which understates the entropy of what is loosely bound.", "°C": [200, 300, 400], "forward": {"rev-vdW-DF2_zero_point_change_to_the_top_eV": -0.06, "rev-vdW-DF2_prefactor_over_the_top_at_300_°C_per_s": "9.5e+12", "log10_rate_constant_per_s": {"rev-vdW-DF2": [5.3, 6.7, 7.7], "r²SCAN+rVV10": [5.3, 6.7, 7.7], "optB88-vdW": [5.7, 7.0, 7.9], "RPBE": [5.5, 6.9, 7.8], "range": [0.4, 0.3, 0.2], "range_without_RPBE": [0.4, 0.3, 0.2]}}, "backward": {"rev-vdW-DF2_zero_point_change_to_the_top_eV": -0.02, "rev-vdW-DF2_prefactor_over_the_top_at_300_°C_per_s": "6.1e+12", "log10_rate_constant_per_s": {"rev-vdW-DF2": [8.6, 9.4, 9.9], "r²SCAN+rVV10": [7.9, 8.8, 9.4], "optB88-vdW": [8.3, 9.1, 9.7], "RPBE": [7.7, 8.6, 9.2], "range": [0.9, 0.8, 0.7], "range_without_RPBE": [0.7, 0.6, 0.5]}}}, "in_rev-vdW-DF2": {"apart": {"HfHCl2*": "Hf to 4 Hf and 1 N; Cl to 1 Hf (×2); H to 1 Hf", "HfCl2*": "Hf to 4 Hf and 1 N; Cl to 1 Hf (×2)", "H*": "H to 1 Hf"}, "along_the_path": {"before": {"eV_against_the_top_on_the_structures_mesh": -0.79, "parting_Hf1–H4_Å": 1.97, "bonded": "Hf to 4 Hf and 1 N; Cl to 1 Hf (×2); H to 1 Hf"}, "top": {"eV_against_the_top_on_the_structures_mesh": 0.0, "parting_Hf1–H4_Å": 3.31, "bonded": "Hf to 4 Hf and 1 N; Cl to 1 Hf (×2); H to 1 Hf"}, "after": {"eV_against_the_top_on_the_structures_mesh": -0.09, "parting_Hf1–H4_Å": 3.82, "bonded": "Hf to 4 Hf and 1 N; Cl to 1 Hf (×2); H to 2 Hf"}}, "at_the_top": {"bonds_to_the_slab_Å": {"Hf1–N(s)": [2.08], "Hf1–Hf(s)": [3.05, 3.12, 3.13, 3.15], "Cl2–Hf(s)": [2.67], "Cl3–Hf(s)": [2.66], "H4–Hf(s)": [1.98]}, "own_bonds_Å": {"Hf1–Cl2": 2.45, "Hf1–Cl3": 2.45}, "bader_charge_e": -0.83, "bader_charges_e": {"Hf1": 1.16, "Cl2": -0.72, "Cl3": -0.72, "H4": -0.55}, "work_function_eV": {"clean": 2.87, "with_it": 3.51}, "d_band_centre_of_the_bonded_atoms_when_clean_eV": 1.44, "largest_move_of_a_slab_atom_Å": 0.24, "wavenumbers_cm-1": "335i 64 72 82 102 156 160 164 281 292 698 1262", "structure_Å": "Hf1 0.00 0.00 2.06; Cl2 2.17 -1.00 2.63; Cl3 -2.12 1.10 2.61; H4 0.67 3.23 1.72; Hf(s) -2.02 1.10 -0.05; Hf(s) 1.07 2.21 0.08; Hf(s) 2.12 -0.94 -0.04; Hf(s) -0.98 -2.02 -0.01; N(s) 0.06 0.09 -0.01"}}, "run_times": ["a search for a fragment's poses with the learned potential PET-MAD (84 atoms): 341 s on 16 vCPUs (AMD EPYC).", "a search for a step's saddles with the learned potential PET-MAD (84 atoms): 268 s on 16 vCPUs (Intel Xeon).", "rev-vdW-DF2 search for a saddle and its ends in our DFT code, with the learned potential PET-MAD choosing the steps (84 atoms): 509 s on 16 vCPUs (AMD EPYC).", "rev-vdW-DF2 relaxation of a slab in our DFT code (80 atoms): 41 s on 16 vCPUs (AMD EPYC).", "rev-vdW-DF2 single point on a slab in our DFT code, with a search for lower electronic states, 3 runs (80 to 84 atoms): 50 to 641 s each on 16 vCPUs (AMD EPYC, Intel Xeon).", "r²SCAN+rVV10 single point on a slab in our DFT code, with a search for lower electronic states, 2 runs (80 to 84 atoms): 185 to 211 s each on 16 vCPUs (AMD EPYC).", "optB88-vdW single point on a slab in our DFT code, with a search for lower electronic states, 2 runs (80 to 84 atoms): 68 to 240 s each on 16 vCPUs (AMD EPYC, Intel Xeon).", "RPBE single point on a slab in our DFT code, with a search for lower electronic states, 2 runs (80 to 84 atoms): 60 to 129 s each on 16 vCPUs (AMD EPYC, Intel Xeon).", "searches for saddles and their ends with a learned potential, and not DFT (84 atoms): 14 s on one shared H100.", "rev-vdW-DF2 force constants of an adsorbate by finite differences in our DFT code (84 atoms): 393 s on 16 vCPUs (AMD EPYC)."]}